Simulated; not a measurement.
{"formula": "YPSe4", "space_group": "P-1", "property": "spin–orbit splittings at the band edges", "method": {"name": "r²SCAN with spin–orbit coupling", "program": "dft", "known_error": "In our tests on 11 semiconductors with no atom heavier than tellurium, r²SCAN's split-off energies were typically 5% under the measured ones (in Carrier and Wei, arXiv:cond-mat/0403409), while its gaps are usually too narrow, and its spin splittings have had only one test against measurement (Sakano et al., arXiv:1205.3005)."}, "notes": ["The bands, and so the gap, were made self-consistent with spin–orbit coupling, with no atom moved.", "The crystal has an inversion, which with time reversal keeps every level twofold, so no band's spins are split.", "Coordinates of k are in the reciprocal axes of the conventional cell.", "The remaining notes are on the crystal's structure and ground state.", "The gap in r²SCAN+rVV10 is typically 20 to 30% too narrow, by our tests."], "structure": {"cell": {"a": 6.676, "b": 6.862, "c": 7.138, "alpha": 85.67, "beta": 87.79, "gamma": 83.23}, "sites": [["Y", "2i", 0.2076, 0.2061, 0.0648], ["P", "2i", 0.3048, 0.7625, 0.7968], ["Se", "2i", 0.0861, 0.0282, 0.7352], ["Se", "2i", 0.1123, 0.5257, 0.7595], ["Se", "2i", 0.3857, 0.7688, 0.0966], ["Se", "2i", 0.4287, 0.258, 0.386]], "relaxed_in": "r²SCAN+rVV10", "starting_structure": "a calculated one from the Open Quantum Materials Database"}, "values": {"r²SCAN_gap_without_the_coupling_eV": 1.48, "r²SCAN_gap_with_the_coupling_eV": 1.47, "valence_top_at": "near k = (−0.35, 0.02, 0.15)", "conduction_bottom_at": "near k = (0.07, 0.02, 0.27)", "valence_spin_splitting_meV": 0, "valence_spin_splitting_coefficient_α_eV_Å": 0, "conduction_spin_splitting_meV": 0, "conduction_spin_splitting_coefficient_α_eV_Å": 0}, "ground_state": {"method": "r²SCAN+rVV10", "program": "dft", "energy_above_hull_meV_per_atom": 0, "magnetic_order": "none"}, "notes_on_the_results": {"notes": ["Without the coupling, neither edge is a threefold level that lies clear of the other bands, so no split-off energy is given."]}, "run_times": {"this_property": ["r²SCAN single point (12 atoms, 36 k-points): 13 s on 4 vCPUs (AMD EPYC).", "r²SCAN single point (12 atoms, 140 k-points): 12 s on 16 vCPUs (AMD EPYC).", "r²SCAN single point with band energies, 3 runs (12 atoms, 36 k-points): from 9 s (bands at 45 k-points) to 14 s (bands at 131 k-points) on 16 vCPUs (AMD EPYC), summing to 34 s.", "r²SCAN+SOC single point with band energies (12 atoms, 36 k-points, with a search for the band edges over many further k-points): 32 s on 16 vCPUs (AMD EPYC).", "Together these used 22 vCPU-minutes."]}}